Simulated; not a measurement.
{"formula": "Ag2SiTe3", "space_group": "Cmc2_1", "property": "Bader charges", "method": {"name": "r²SCAN+rVV10, with Bader's analysis of the density", "program": "our DFT code", "known_error": "In our tests on over 100 crystals, our DFT code's and VASP's mean charges of an element differed by 0.01 e in the median, and by about 0.3 e at most, in perchlorates, where our DFT code's match a calculation with all the electrons."}, "notes": ["A Bader charge is not an oxidation state: in a salt it's usually smaller, and in an alloy it also counts how the atoms share the space.", "Our own script averages the atoms' charges, and gives any maximum of the density on a bond between two like atoms of a non-metal or metalloid to those atoms.", "The values leave out spin–orbit coupling.", "The remaining notes are on the crystal's structure and ground state.", "r²SCAN+rVV10 puts Cu's and Ag's filled d levels too high, so such a compound's gap is typically 0.6 to 1.1 eV too narrow, and can close."], "values": {"mean_charges_e": {"Ag": 0.15, "Si": 0.86, "Te": -0.38}, "mean_basin_volumes_Å3": {"Ag": 24.8, "Si": 17.0, "Te": 37.6}}, "structure": {"cell": {"a": 13.09, "b": 7.636, "c": 7.179}, "sites": [["Ag", "8b", 0.159, 0.1581, 0], ["Si", "4a", 0, 0.3399, 0.472], ["Te", "4a", 0, 0.3473, 0.8393], ["Te", "8b", 0.1593, 0.186, 0.3817]], "relaxed_in": "r²SCAN+rVV10", "starting_structure": "a calculated one from the Alexandria database"}, "ground_state": {"method": "r²SCAN+rVV10", "program": "our DFT code", "energy_above_hull_meV_per_atom": 22, "magnetic_order": "none"}, "notes_on_the_results": {"notes": ["The remaining notes are on the crystal's structure and ground state.", "Another structure of this formula, one built by analogy with a form of Ag₂SiS₃, in space group P2_1/c, lies 7 meV per atom below the crystal."]}, "run_times": {"this_property": ["Our DFT code, r²SCAN+rVV10 single point with Bader charges (12 atoms, 120 k-points): 50 s on 4 vCPUs (AMD EPYC)."]}}